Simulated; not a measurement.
{"formula": "Cs2Bi2SnS6", "space_group": "C2/m", "property": "Bader charges", "method": {"name": "r²SCAN+rVV10, with Bader's analysis of the density", "program": "our DFT code", "known_error": "In our tests on over 100 crystals, our DFT code's and VASP's mean charges of an element differed by 0.01 e in the median, and by about 0.3 e at most, in perchlorates, where our DFT code's match a calculation with all the electrons."}, "notes": ["A Bader charge is not an oxidation state: in a salt it's usually smaller, and in an alloy it also counts how the atoms share the space.", "Our own script averages the atoms' charges, and gives any maximum of the density on a bond between two like atoms of a non-metal or metalloid to those atoms.", "The values leave out spin–orbit coupling.", "The remaining notes are on the crystal's structure and ground state.", "Without spin–orbit coupling, the gap in r²SCAN+rVV10 of a compound of Pb, Bi or Po can be far wider than the real one, as it is in PbTe and Bi₂Te₃.", "With spin–orbit coupling a gap in r²SCAN+rVV10 is usually too narrow, so it needn't be nearer the real one than the gap without."], "values": {"mean_charges_e": {"Cs": 0.82, "Bi": 1.37, "Sn": 1.71, "S": -1.01}, "mean_basin_volumes_Å3": {"Cs": 37.2, "Bi": 22.2, "Sn": 14.8, "S": 31.4}}, "structure": {"cell": {"a": 6.925, "b": 11.907, "c": 8.588, "beta": 107.04}, "sites": [["Cs", "4g", 0, 0.1744, 0], ["Bi", "4h", 0, 0.3322, 0.5], ["Sn", "2c", 0, 0, 0.5], ["S", "4i", 0.2378, 0, 0.3189], ["S", "8j", 0.2212, 0.1529, 0.6839]], "relaxed_in": "r²SCAN+rVV10", "starting_structure": "a calculated one from the Alexandria database"}, "ground_state": {"method": "r²SCAN+rVV10", "program": "our DFT code", "energy_above_hull_meV_per_atom": 19, "magnetic_order": "none"}, "notes_on_the_results": {"notes": ["The basins leave out 5% of the cell, where the density is under 0.001 electrons per bohr³."]}, "run_times": {"this_property": ["Our DFT code, r²SCAN+rVV10 single point with Bader charges (11 atoms, 135 k-points): 15 s on 16 vCPUs (Intel Xeon)."]}}